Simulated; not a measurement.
{"formula": "NiTcCl6", "space_group": "P-31m", "property": "magnetic ground state among collinear orders", "method": {"name": "r²SCAN+U+rVV10 (U = 2.4 eV on Ni)", "program": "dft", "known_error": "On oxides and halides with a U in our tests, it told rightly whether a magnet has a net moment or is an antiferromagnet in 158 of 184, missed measured ordered moments by 0.3 μB on average, and gave an order to 10 of 11 that really have none. Its competing phases and elements may have used any of our builds. Put on one zero, their energies agreed within 0.13 meV per atom in nine of ten, but about one magnetic run in fifty ended in another state."}, "notes": ["The moments are spins alone, and a site's is that within a sphere whose radius is about 0.4 of its atom's shortest bond. That holds only a third to three quarters of a 4d or 5d ion's spin."], "caution": "Some of these results are doubtful; see the notes after them.", "structure": {"cell": {"a": 6.085, "c": 5.923}, "sites": [["Ni", "1a", 0, 0, 0], ["Tc", "1b", 0, 0, 0.5], ["Cl", "6k", 0.3069, 0, 0.2556]], "relaxed_in": "r²SCAN+U+rVV10 (U = 2.4 eV on Ni)", "starting_structure": "a calculated one from the Alexandria database"}, "values": {"magnetic_order": "antiferromagnetic", "kind_of_order_is_decided_in_this_method": true, "net_moment_μB_per_formula_unit": 0.0, "site_moments_μB": {"Ni": [1.65, -1.65], "Tc": [2.04, -2.04], "Cl": [0.09, -0.09, 0.0]}, "list_of_orders": [{"order": "spins opposed in all of the Ni–Tc pairs at 2.96 Å, none of the Ni–Ni pairs at 5.91 Å and 2/3 at 6.09 Å", "energy_meV_per_magnetic_atom": -5.5}, {"order": "the ground state's order (spins opposed in half of the Ni–Tc pairs at 2.96 Å, all of the Ni–Ni pairs at 5.91 Å and 2/3 at 6.09 Å)", "energy_meV_per_magnetic_atom": -5.0}, {"order": "spins opposed in all of the Ni–Tc pairs at 2.96 Å, none of the Ni–Ni pairs at 5.91 Å and 1/3 at 6.09 Å", "energy_meV_per_magnetic_atom": -4.9}, {"order": "Ni opposed to Tc (spins opposed in all of the Ni–Tc pairs at 2.96 Å, none of the Ni–Ni pairs at 5.91 Å and none at 6.09 Å)", "energy_meV_per_magnetic_atom": -4.1}, {"order": "parallel spins", "energy_meV_per_magnetic_atom": 0}]}, "ground_state": {"method": "r²SCAN+U+rVV10", "program": "dft", "energy_above_hull_meV_per_atom": 28}, "notes_on_the_results": {"notes": ["By their coarse meshes of k-points, the list's energies can be several meV off.", "The crystal's relaxation began in space group C2/m with 8 atoms in the primitive cell, and ended within 0.03 Å of the higher symmetry of space group P-31m.", "Spins are opposed in half of the Ni–Tc pairs at 2.96 Å.", "This is the lowest state found from 17 collinear starts. The list's distances and energies, per Ni or Tc atom, are from rougher runs with fewer k-points, on the structure relaxed from parallel spins. With the two compared states relaxed and with the full k-points, this state lies 6.5 meV per Ni or Tc atom below parallel spins. The order that is lowest in the list has no final run to set against this one, so the pattern of the opposed spins is in doubt. The list leaves out further states, from −4.4 up.", "In its magnetic order, a distortion shifts atoms by up to 0.02 Å, which is averaged out in the structure that is given.", "The crystal has moments on Tc, which has no U, and in our tests on such compounds the gap in r²SCAN+U+rVV10 was typically a third of HSE06's."]}}